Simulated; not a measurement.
{"formula": "C12H11Br2NO2", "space_group": "P-1", "property": "spin–orbit splittings at the band edges", "method": {"name": "r²SCAN with spin–orbit coupling", "program": "dft", "known_error": "In our tests on 11 semiconductors with no atom heavier than tellurium, r²SCAN's split-off energies were typically 5% under the measured ones (in Carrier and Wei, arXiv:cond-mat/0403409), while its gaps are usually too narrow, and its spin splittings have had only one test against measurement (Sakano et al., arXiv:1205.3005)."}, "notes": ["The bands, and so the gap, were made self-consistent with spin–orbit coupling, with no atom moved.", "The crystal has an inversion, which with time reversal keeps every level twofold, so no band's spins are split.", "Coordinates of k are in the reciprocal axes of the conventional cell.", "The remaining notes are on the crystal's structure and ground state.", "In a crystal of molecules, the gap in r²SCAN+rVV10 was typically 35 to 45% narrower than by G₀W₀ in our tests."], "structure": {"cell": {"a": 7.241, "b": 7.599, "c": 11.144, "alpha": 92.63, "beta": 99.4, "gamma": 103.56}, "sites": [["C", "2i", 0.0999, 0.2881, 0.1792], ["C", "2i", 0.1706, 0.48, 0.2157], ["C", "2i", 0.1903, 0.3512, 0.9842], ["C", "2i", 0.1998, 0.2751, 0.871], ["C", "2i", 0.22, 0.1284, 0.6319], ["C", "2i", 0.2403, 0.6053, 0.1396], ["C", "2i", 0.2512, 0.5384, 0.0191], ["C", "2i", 0.2771, 0.3872, 0.7853], ["C", "2i", 0.2887, 0.0897, 0.5146], ["C", "2i", 0.3055, 0.8047, 0.1747], ["C", "2i", 0.3231, 0.6506, 0.9316], ["C", "2i", 0.3355, 0.5771, 0.8195], ["H", "2i", 0.0621, 0.0937, 0.6191], ["H", "2i", 0.1437, 0.1299, 0.8491], ["H", "2i", 0.2435, 0.9443, 0.4867], ["H", "2i", 0.2186, 0.8774, 0.1154], ["H", "2i", 0.2291, 0.1609, 0.4407], ["H", "2i", 0.2944, 0.8385, 0.2686], ["H", "2i", 0.2674, 0.0437, 0.7013], ["H", "2i", 0.3362, 0.4068, 0.6146], ["H", "2i", 0.3694, 0.7964, 0.9526], ["H", "2i", 0.4463, 0.1315, 0.5285], ["H", "2i", 0.4554, 0.8551, 0.1635], ["O", "2i", 0.029, 0.1704, 0.2395], ["O", "2i", 0.1146, 0.2331, 0.062], ["N", "2i", 0.2977, 0.318, 0.6762], ["Br", "2i", 0.1577, 0.5441, 0.38], ["Br", "2i", 0.4348, 0.7325, 0.7045]], "relaxed_in": "r²SCAN+rVV10", "starting_structure": "a measured one from the Crystallography Open Database"}, "values": {"r²SCAN_gap_without_the_coupling_eV": 2.22, "r²SCAN_gap_with_the_coupling_eV": 2.22, "valence_top_at": "zone-boundary point k = (0.5, 0, 0)", "conduction_bottom_at": "zone-boundary point k = (0.5, 0, 0)", "valence_spin_splitting_meV": 0, "valence_spin_splitting_coefficient_α_eV_Å": 0, "conduction_spin_splitting_meV": 0, "conduction_spin_splitting_coefficient_α_eV_Å": 0}, "ground_state": {"method": "r²SCAN+rVV10", "program": "dft", "energy_above_hull_meV_per_atom": 248, "magnetic_order": "none"}, "notes_on_the_results": {"notes": ["Without the coupling, neither edge is a threefold level that lies clear of the other bands, so no split-off energy is given.", "The remaining notes are on the crystal's structure and ground state.", "Its volume ends 7% smaller than in the measured structure from which it began. The calculation leaves out thermal and zero-point expansion."]}, "run_times": {"this_property": ["r²SCAN single point, 2 runs (56 atoms): 11 s (75 k-points) and 13 s (18 k-points) on 16 vCPUs.", "r²SCAN single point with band energies, 2 runs (56 atoms, 18 k-points): 7 s (bands at 15 k-points) and 17 s (bands at 108 k-points) on 16 vCPUs (AMD EPYC).", "r²SCAN+SOC single point with band energies (56 atoms, 18 k-points, with a search for the band edges over many further k-points): 23 s on 16 vCPUs (Intel Xeon).", "Together these used 19 vCPU-minutes."]}}